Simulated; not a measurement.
{"formula": "NiSi3P3", "space_group": "P2_1", "property": "surface energy and work function", "of": {"face": "(0 0 1)", "termination": "Si, with SiP at 0.31 Å beneath it as cut"}, "method": {"name": "r²SCAN on a slab", "program": "dft", "known_error": "In our r²SCAN tests, work functions were 0.2 eV too low on average and up to 0.7 (37 faces of 16 crystals), and five elements' mean surface energies within 21% of measurement; compounds' are untested."}, "notes": ["The slab has no spin, so any moment that Ni would take up at the face is left out.", "The surface stress is rough: in our test on one face of a metal, it went from 0.8 to 1.9 N/m with the mesh and the thickness.", "The cut breaks 5.8 Ni–Si (2.36 Å) and 5.8 Si–P (2.26 Å) bonds per nm², for the two new faces together.", "The slab is bare and stoichiometric. A learned potential (PET-OMat) chose its cut and starting positions, from which r²SCAN relaxed it. A reconstruction may have been missed, and no other thickness was tried."], "values": {"surface_energy_J_per_m2": 1.0, "work_function_eV": 4.95, "tensile_surface_stress_averaged_over_directions_N_per_m": 1.6, "outer_atoms_move_out_from_slab_middle_A": {"Si": 0.04}}, "structure": {"cell": {"a": 5.89, "b": 5.874, "c": 12.852, "beta": 90.16}, "sites": [["Ni", "2a", 0.0014, 0, 0.3776], ["Ni", "2a", 0.4828, 0.0605, 0.8836], ["Si", "2a", 0.0628, 0.5094, 0.9298], ["Si", "2a", 0.0915, 0.3738, 0.4533], ["Si", "2a", 0.1679, 0.4855, 0.1818], ["Si", "2a", 0.3582, 0.9632, 0.4302], ["Si", "2a", 0.3743, 0.9665, 0.7196], ["Si", "2a", 0.4711, 0.9319, 0.1737], ["P", "2a", 0.027, 0.1157, 0.6763], ["P", "2a", 0.1183, 0.1229, 0.9257], ["P", "2a", 0.1298, 0.0991, 0.2149], ["P", "2a", 0.3565, 0.5814, 0.6795], ["P", "2a", 0.4052, 0.6737, 0.9503], ["P", "2a", 0.4396, 0.5706, 0.4279]], "relaxed_in": "r²SCAN", "starting_structure": "a guess, made by putting other elements into another crystal's structure, and relaxing or resizing it with learned potentials", "slab": {"atoms": 28, "thickness_A": 12.9, "surface_cell": {"a": 5.87, "b": 5.89, "gamma": 90.0}}}, "ground_state": {"method": "r²SCAN", "program": "dft", "energy_above_hull_meV_per_atom": 76, "magnetic_order": "none"}, "notes_on_the_results": {"notes": ["Another cut of this face gives 1.0 J/m².", "The remaining notes are on the crystal's structure and ground state.", "The ground state's Fermi level lies about 0.5 eV above a gap of about 1.0 eV, with 4 electrons between them for every 28 atoms."]}, "run_times": {"this_property": ["The learned potential PET-OMat, first guess at the structure, which DFT may not use (28 atoms): 6 s on 4 vCPUs (AMD EPYC).", "The learned potential PET-OMat, screening and relaxations of candidate slabs, 3 runs (at most 112 atoms): from 92 s (1 face) to 9.3 min (13 faces) on 16 vCPUs, summing to 14 min.", "r²SCAN relaxation in a fixed cell, 6 runs (cell with vacuum): from 34 s (28 atoms, 49 k-points, 7 steps) to 8.3 min (112 atoms, 14 k-points, 13 steps) on 16 vCPUs (AMD EPYC), summing to 15 min.", "r²SCAN single point, 11 runs: from 33 s (28 atoms, 100 k-points, cell with vacuum) to 4.8 min (112 atoms, 30 k-points, cell with vacuum) on 16 vCPUs (AMD EPYC), summing to 20 min.", "r²SCAN single point with band energies (56 atoms, 50 k-points, bands at 22 k-points, cell with vacuum): 1.7 min on 16 vCPUs (AMD EPYC).", "Together these used 14 vCPU-hours.", "These runs were for 6 cuts of its faces together."]}}